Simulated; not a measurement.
{"formula": "Mg2Al2Se3S2", "space_group": "P-3m1", "property": "spin–orbit splittings at the band edges", "method": {"name": "r²SCAN with spin–orbit coupling", "program": "dft", "known_error": "In our tests on 11 semiconductors with no atom heavier than tellurium, r²SCAN's split-off energies were typically 5% under the measured ones (in Carrier and Wei, arXiv:cond-mat/0403409), while its gaps are usually too narrow, and its spin splittings have had only one test against measurement (Sakano et al., arXiv:1205.3005)."}, "notes": ["The bands, and so the gap, were made self-consistent with spin–orbit coupling, with no atom moved.", "The crystal has an inversion, which with time reversal keeps every level twofold, so no band's spins are split.", "The remaining notes are on the crystal's structure and ground state.", "The gap in r²SCAN+rVV10 is typically 20 to 30% too narrow, by our tests."], "structure": {"cell": {"a": 3.814, "c": 15.684}, "sites": [["Mg", "2d", "1/3", "2/3", 0.1021], ["Al", "2d", "1/3", "2/3", 0.6762], ["Se", "1a", 0, 0, 0], ["Se", "2d", "1/3", "2/3", 0.3925], ["S", "2d", "1/3", "2/3", 0.8142]], "relaxed_in": "r²SCAN+rVV10", "starting_structure": "a calculated one, made by putting other elements into a structure from the Materials Project or the Crystallography Open Database and relaxing it with the learned potential PET-OMat"}, "values": {"r²SCAN_gap_without_the_coupling_eV": 2.06, "r²SCAN_gap_with_the_coupling_eV": 1.93, "valence_top_at": "Γ", "conduction_bottom_at": "L", "valence_spin_splitting_meV": 0, "valence_spin_splitting_coefficient_α_eV_Å": 0, "conduction_spin_splitting_meV": 0, "conduction_spin_splitting_coefficient_α_eV_Å": 0}, "ground_state": {"method": "r²SCAN+rVV10", "program": "dft", "energy_above_hull_meV_per_atom": 1, "magnetic_order": "none"}, "notes_on_the_results": {"notes": ["Without the coupling, neither edge is a threefold level that lies clear of the other bands, so no split-off energy is given."]}, "run_times": {"this_property": ["r²SCAN single point, 2 runs (9 atoms): 6 s (72 k-points) and 12 s (225 k-points) on 4 vCPUs (AMD EPYC).", "r²SCAN single point with band energies, 2 runs (9 atoms, 72 k-points): 10 s (bands at 8 k-points) and 15 s (bands at 39 k-points) on 4 vCPUs (AMD EPYC).", "r²SCAN+SOC single point with band energies (9 atoms, 72 k-points, with a search for the band edges over many further k-points): 11 s on 16 vCPUs (AMD EPYC).", "Together these used 5.8 vCPU-minutes."]}}